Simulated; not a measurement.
{"property": "XPS core-level shifts at a defect", "host": "α-Al₂O₃", "formula": "Al2O3", "space_group": "R-3c", "defect": "N on a site of O next to a vacancy of O", "symbol": "N_O–v_O(+3)", "charge": 3, "series": ["Core-level shifts of N in α-Al₂O₃", "Core-level shifts of the host's atoms around a guest on a site of O next to a vacancy of O in α-Al₂O₃"], "method": "Every value is calculated by DFT, and not measured, in the plane-wave PAW program VASP 6.6.1. The cell has 190 sites, on a lattice from r²SCAN in our DFT code, with one mean-value k-point, a cutoff of 410 eV and the PAW files Al_GW, N and O. The start is the lowest state of this charge in an earlier search of many sites, shapes and spins, in r²SCAN and HSE06. Its relaxation is in the meta-GGA r²SCAN, as a closed shell. That state's bonds, charges and core levels are used to choose at most three atoms, within 5.5 Å of the defect. On that structure, r²SCAN, the screened hybrid HSE06 and the GGA PBEsol give each one's binding energy as the difference of two total energies (ΔSCF), without and with a whole core hole. Its electron leaves the cell, the valence electrons relax, and the atoms and the other core electrons are held. The hole has no spin, and there is no spin–orbit coupling. Such an energy holds a constant of the PAW file, so only its shift is given, from a reference in the same supercell. Our own code aligns each cell with the perfect one by its far atoms' core levels, and takes out the potential of a charged defect's images, as Kumagai and Oba's point charges (Phys. Rev. B 89, 195205) in the crystal's calculated static permittivity. Bader charges are from critic2, with the smooth valence density summed in the whole density's basins, so they can differ from all-electron ones. The warm-ups start from neutral atoms' density, which in a charged cell draws a harmless warning from VASP's mixer (BRMIX).", "definitions": "A positive shift is to a higher binding energy. It's that between two peaks of one sample, with one Fermi level, in the limit of few defects. A defect that moves the Fermi level also moves all the peaks together, which isn't counted. A charged defect's own potential is counted, with no screening by free carriers or by a nearby defect of the other sign. The initial-state part is from the Kohn–Sham core level in the ground state, and the screening part is the rest, which is negative where the electrons screen the hole better than at the reference. The final state is the one that an SCF with a closed shell reached, and there are no satellites, widths or intensities. Few atoms lie beside a dilute defect, so a shift doesn't show that its peak could be seen. A small v is a vacancy.", "lab_check": "This method missed its lab check, whose mark was a mean miss of 25%. On 36 shifts of a host's atom with one or two known bonds changed, r²SCAN's mean miss was 0.63 eV, or 56% of the measured shifts' mean size (59% in HSE06 and 52% in PBEsol). Of the 34 that were measured at 0.3 eV or more, it gave 33 the right sign and 1 almost no shift, but it gave the smaller shift of Si–H in silicon the wrong sign. All are lines of O, C, Si, Ge or As, so no metal's line was checked, and none was measured at a lone defect in a bulk crystal. They are of the same bond at a surface, at an interface or in a film, where its strain, screening and charge differ. Our shift was too large in 13 of the 14 where our defect was charged (mostly O–H), and too small in 15 of the 22 where it was neutral. On 6 shifts between two forms of a guest, mostly in heavily doped or implanted samples, r²SCAN's mean miss was 2.55 eV (89%), with every sign right. Most of that miss is from two shifts in SiO₂ between forms of opposite charge, which it made about 2.5 times too large.", "known_error": "In our tests in r²SCAN, a cell about twice as large moved 35 shifts at 16 charged defects by a mean 0.02 eV (1.5% of their mean size) and at most 0.08, and 12 shifts at 6 neutral ones by a mean 0.04 eV (6%) and at most 0.15, at a deep defect in silicon. A cutoff of 600 eV with harder PAW files for the light elements moved 20 shifts by a mean 0.01 eV (0.7%). Like atoms' core levels in the perfect cells differ by up to 0.04 eV, and mostly by under 0.01, so a shift of under 0.1 eV means little. Searching 61 defects again, with three times the random moves, found a lower state at 7 of their 183 stable charges (4%).", "notes": ["In our tests on a few gas molecules, the frozen core of this PAW file for Al put two Al 2p shifts a mean 0.15 eV (12%) off all-electron ΔSCF's in PySCF."], "lines": [{"line": "N 1s", "atom": "N1", "which": "the defect's own N", "neighbours_in_r²SCAN": "1 O at 1.56 Å and 2 Al at 1.80 Å", "Bader_charge_in_r²SCAN_e": -1.32, "against": "the line of N_O(-1) in the same crystal", "shift_eV": {"r²SCAN": 5.23, "HSE06": 5.26, "PBEsol": 5.0}, "agreement_between_methods": "The three methods agree on the sign. They span 0.26 eV, or 5% of their mean size.", "parts_in_r²SCAN_eV": {"initial_state": 5.67, "screening": -0.44}, "alignment_and_images_included_in_r²SCAN_eV": 1.31, "reference_sites_in_r²SCAN": [{"neighbours": "4 Al at 1.82 to 1.89 Å", "Bader_charge_e": -2.32}]}, {"line": "Al 2p", "atom": "Al3", "which": "the Al whose bonds the defect changes most, or one of several such, which is on or near a site of its own, 1.8 Å from the nearest part of the defect", "neighbours_in_r²SCAN": "3 O at 1.75 to 1.76 Å and 1 N at 1.80 Å", "Bader_charge_in_r²SCAN_e": 2.46, "against": "the line of Al in the perfect crystal", "shift_eV": {"r²SCAN": 0.73, "HSE06": 0.75, "PBEsol": 0.78}, "agreement_between_methods": "The three methods agree on the sign. They span 0.05 eV, or 7% of their mean size.", "parts_in_r²SCAN_eV": {"initial_state": 0.71, "screening": 0.02}, "alignment_and_images_included_in_r²SCAN_eV": 0.95, "reference_sites_in_r²SCAN": [{"neighbours": "6 O at 1.86 to 1.97 Å", "Bader_charge_e": 2.51}]}, {"line": "O 1s", "atom": "O2", "which": "the O whose bonds the defect changes most, or one of several such, which is on or near a site of its own, 1.6 Å from the nearest part of the defect", "neighbours_in_r²SCAN": "1 N at 1.56 Å and 2 Al at 1.88 Å", "Bader_charge_in_r²SCAN_e": -1.13, "against": "the line of O in the perfect crystal", "shift_eV": {"r²SCAN": 2.13, "HSE06": 2.14, "PBEsol": 2.16}, "agreement_between_methods": "The three methods agree on the sign. They span 0.03 eV, or 1% of their mean size.", "parts_in_r²SCAN_eV": {"initial_state": 2.67, "screening": -0.54}, "alignment_and_images_included_in_r²SCAN_eV": 0.95, "reference_sites_in_r²SCAN": [{"neighbours": "4 Al at 1.86 to 1.97 Å", "Bader_charge_e": -1.67}]}], "structure_in_r²SCAN": {"shape": "One N lies between the sites, with 1 O at 1.56 Å and 2 Al at 1.80 Å. A 4-fold site of O is empty, 1.42 Å from the N. A 4-fold site of O is empty, 1.44 Å from the N. The two empty sites are 2.53 Å apart.", "largest_force_eV_per_Å": 0.02, "triplet_above_the_closed_shell_at_this_structure_and_k_point_eV": 3.72, "nearest_and_most_shifted_atoms": {"columns": "atom, x, y and z (Å from the defect's middle), Bader charge (e), and initial-state shift (eV; Al 2p, N 1s and O 1s) from its own site in the perfect crystal, or for one of the defect's own atoms from its reference", "rows": ["N1 0.448 0.004 -0.001 -1.32 +5.67", "O2 2.003 -0.001 -0.002 -1.13 +2.67", "Al3 0.491 -0.016 -1.804 +2.46 +0.71", "Al4 0.488 0.013 1.803 +2.46 +0.69", "Al5 0.603 2.894 0.967 +2.48 +1.40", "Al6 0.599 -2.905 -0.968 +2.48 +1.41", "Al7 -2.065 1.374 -0.979 +2.48 +1.47", "Al8 -2.068 -1.382 0.977 +2.48 +1.47", "O9 -0.917 2.695 2.103 -1.67 +1.33", "O10 -0.920 -2.701 -2.104 -1.67 +1.34", "O11 -1.134 -2.582 2.111 -1.67 +1.34", "O12 -1.130 2.579 -2.114 -1.67 +1.35", "O13 -1.219 -0.111 2.199 -1.68 +1.61", "O14 -1.217 0.106 -2.200 -1.68 +1.62", "O15 1.262 1.539 2.211 -1.68 +1.54", "O16 1.263 -1.545 -2.211 -1.68 +1.55", "O17 -2.726 -0.004 -0.002 -1.66 +1.41"]}, "references": {"N_O(-1)": "One N lies on a 4-fold site of O, with 4 Al at 1.82 to 1.89 Å."}, "primitive_cell_Å": ["-4.7596 0.0000 0.0000", "2.3798 -4.1219 0.0000", "-2.3798 1.3740 4.3321"], "supercell_matrix": [[-2, -3, -1], [0, 2, -1], [3, 0, -1]], "nearest_image_Å": 12.7}, "run_times": ["r²SCAN relaxation in VASP, with core levels and a triplet's single point, 2 runs (189 to 190 atoms): 639 to 844 s each on 16 vCPUs (AMD EPYC).", "r²SCAN relaxation of the perfect cell in VASP, with core levels and Bader charges (190 atoms): 284 s on 16 vCPUs (AMD EPYC).", "r²SCAN single point in VASP, and its Bader charges in critic2, 3 runs (189 to 190 atoms): 181 to 226 s each on 16 vCPUs (AMD EPYC).", "r²SCAN single points without a core hole and with each, in VASP, from a semilocal warm-up, 4 runs (189 to 190 atoms): 305 to 647 s each on 16 vCPUs (AMD EPYC).", "HSE06 single point without a core hole, in VASP, from a semilocal warm-up, 3 runs (189 to 190 atoms): 892 to 979 s each on 16 vCPUs (AMD EPYC, Intel Xeon).", "HSE06 single point with a core hole, in VASP, from a semilocal warm-up, 6 runs (189 to 190 atoms): 833 to 1,301 s each on 16 vCPUs (AMD EPYC, Intel Xeon).", "PBEsol single points without a core hole and with each, in VASP, from a semilocal warm-up, 4 runs (189 to 190 atoms): 177 to 408 s each on 16 vCPUs (AMD EPYC, Intel Xeon).", "PBEsol single point without a core hole, in VASP, from a semilocal warm-up (190 atoms): 63 s on 16 vCPUs (Intel Xeon)."]}